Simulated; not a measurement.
{"formula": "PrMn4Al8", "space_group": "I4/mmm", "property": "surface energy and work function", "of": {"face": "(1 0 1)", "terminations": ["PrMn2Al2, with Al at 1.23 Å beneath it as cut", "Al, with Al at 0.31 Å and Mn2Al2 at 1.00 Å beneath it as cut"]}, "method": {"name": "r²SCAN on a slab", "program": "our DFT code", "known_error": "In our r²SCAN tests on four faces of Fe and Ni, work functions were 0.25 to 1.0 eV too low, and Fe's mean surface energy matched measurement; other magnets' are untested."}, "notes": ["The slab was started in the crystal's magnetic order, and no other was tried at the face.", "The surface stress is rough: in our test on one face of a metal, it went from 0.8 to 1.9 N/m with the mesh and the thickness.", "The moments are sizes, for each element's outermost atoms, however deep those lie. Each is within a sphere whose radius is about 0.4 of its atom's shortest bond, so a change in that bond at the face changes the value by that alone.", "The cut breaks 21.5 Al–Al (2.78 to 3.23 Å), 17.2 Mn–Al (2.60 to 2.73 Å), 10.7 Pr–Al (3.10 to 3.27 Å), 4.3 Mn–Mn (2.56 Å) and 4.3 Pr–Mn (3.43 Å) bonds per nm², for the two new faces together.", "The slab's two sides differ, so its energy and stress are their means, and any pair of numbers is in the order of the terminations.", "The slab is bare and stoichiometric. A learned potential (PET-OMat) chose its cut and starting positions, from which r²SCAN relaxed it, with its middle held. A reconstruction may have been missed, and no other thickness was tried.", "The remaining notes are on the crystal's structure and ground state.", "Pr is calculated as trivalent, with its 4f electrons held in the core, so their moment and levels are left out. Its PAW file is pslibrary's, regenerated with an added f projector that was set by agreement with VASP.", "A non-collinear magnetic order, of which none was calculated, may be lower.", "r²SCAN can give a metal moments that are too large, or that the real one lacks, and can choose the wrong order."], "caution": "The crystal's structure or ground state is in some doubt; see the notes after the results.", "structure": {"cell": {"a": 8.999, "c": 5.128}, "sites": [["Pr", "2a", 0, 0, 0], ["Mn", "8f", 0.25, 0.25, 0.25], ["Al", "8i", 0.345, 0, 0], ["Al", "8j", 0.2753, 0.5, 0]], "relaxed_in": "r²SCAN", "starting_structure": "a calculated one from the Materials Project", "slab": {"atoms": 78, "thickness_A": 13.4, "surface_cell": {"a": 9.0, "b": 10.36, "gamma": 90.0}}}, "values": {"mean_surface_energy_J_per_m2": 1.54, "work_function_eV": [3.62, 4.43], "mean_tensile_surface_stress_averaged_over_directions_N_per_m": 0.3, "outer_atoms_move_out_from_slab_middle_A": [{"Mn": 0.09, "Al": -0.08, "Pr": 0.04}, {"Al": -0.11}], "moment_within_spheres_of_topmost_atoms_μB": [{"Mn": 3.96}, {"Mn": 3.3}], "their_moment_within_spheres_in_the_crystal_μB": [{"Mn": 2.89}, {"Mn": 2.89}]}, "ground_state": {"method": "r²SCAN", "program": "our DFT code", "energy_above_hull_meV_per_atom": 14, "magnetic_order_without_4f_moments": "antiferromagnetic"}, "notes_on_the_results": {"notes": ["Another cut of this face gives 1.51 J/m², as the mean of its two sides.", "The remaining notes are on the crystal's structure and ground state.", "Against the structure on which the magnetic orders were first compared, the lowest one's relaxation strains the crystal by up to 2.0% and shifts atoms by up to 0.04 Å."]}, "run_times": {"this_property": ["The learned potential PET-OMat, first guess at the structure, which DFT may not use (26 atoms): 7 s on 4 vCPUs (Intel Xeon).", "The learned potential PET-OMat, screening and relaxations of candidate slabs, 4 runs: from 58 s (at most 96 atoms, 1 face) to 3.4 min (at most 191 atoms, 6 faces) on 16 vCPUs (AMD EPYC), summing to 8.5 min.", "Our DFT code, r²SCAN relaxation in a fixed cell, 5 runs (spin-polarised, cell with vacuum): from 95 s (52 atoms, 24 k-points, 5 steps) to 4.9 min (78 atoms, 20 k-points, 5 steps) on 16 vCPUs (AMD EPYC), summing to 16 min.", "Our DFT code, r²SCAN single point, 8 runs (spin-polarised): from 79 s (26 atoms, 616 k-points) to 7.6 min (78 atoms, 42 k-points, cell with vacuum) on 16 vCPUs (AMD EPYC), summing to 24 min.", "Together these used 13 vCPU-hours.", "These runs were for 5 cuts of its faces together."]}}